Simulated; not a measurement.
{"formula": "Mg2Ge3O8", "space_group": "C2/m", "property": "surface energy and band edges", "of": {"face": "(1 0 0)", "termination": "Mg, with 4 O at 1.01 Å beneath it as cut"}, "method": {"name": "r²SCAN on a slab, with HSE06 for the band edges that are marked so", "program": "dft", "known_error": "In our tests on ten faces, ionisation energies were on average 0.4 eV off in HSE06 and 0.8 in r²SCAN, and up to 1.1 and 1.7 too low (MgO), and seven faces' affinities 0.3 and 0.4 eV off on average, and up to 0.9 and 1.2; the surface energy is untested."}, "notes": ["The band edges are the crystal's own, and leave out the face's states in the gap.", "The cut breaks 14.4 Mg–O (2.13 Å) bonds per nm², for the two new faces together.", "The slab is bare and stoichiometric. A learned potential (PET-OMat) chose its cut and starting positions, from which r²SCAN relaxed it, with its middle held. A reconstruction may have been missed.", "The remaining notes are on the crystal's structure and ground state.", "The gap in r²SCAN is typically 20 to 30% too narrow, by our tests."], "structure": {"cell": {"a": 9.912, "b": 5.691, "c": 4.882, "beta": 102.67}, "sites": [["Mg", "4i", 0.2874, 0, 0.8953], ["Ge", "2a", 0, 0, 0], ["Ge", "4h", 0, 0.2603, 0.5], ["O", "4i", 0.0999, 0, 0.3728], ["O", "4i", 0.3946, 0, 0.5992], ["O", "8j", 0.1135, 0.2262, 0.8697]], "relaxed_in": "r²SCAN", "starting_structure": "a calculated one from the Alexandria database", "slab": {"atoms": 65, "thickness_A": 24.2, "surface_cell": {"a": 4.88, "b": 5.69, "gamma": 90.0}}}, "values": {"surface_energy_J_per_m2": 0.94, "ionisation_energy_eV": 5.74, "electron_affinity_eV": 1.58, "ionisation_energy_hse06_eV": 6.57, "electron_affinity_hse06_eV": 1.25, "gap_at_face_eV": 4.04, "filled_surface_states_above_valence_top_eV": 0.12, "tensile_surface_stress_averaged_over_directions_N_per_m": -2.4, "outer_atoms_move_out_from_slab_middle_A": {"Mg": -0.52}}, "ground_state": {"method": "r²SCAN", "program": "dft", "energy_above_hull_meV_per_atom": 37, "magnetic_order": "none"}, "run_times": {"this_property": ["The learned potential PET-OMat, first guess at the structure, which DFT may not use (13 atoms): 9 s on 4 vCPUs (Intel Xeon).", "The learned potential PET-OMat, screening and relaxations of candidate slabs, 3 runs (at most 128 atoms): from 2.2 min (1 face) to 7.9 min (14 faces) on 16 vCPUs (AMD EPYC), summing to 13 min.", "r²SCAN relaxation in a fixed cell, 2 runs (cell with vacuum): 16 s (39 atoms, 12 k-points, 4 steps) and 71 s (52 atoms, 9 k-points, 6 steps) on 4 vCPUs.", "r²SCAN single point, 4 runs: from 7 s (13 atoms, 96 k-points) to 52 s (52 atoms, 12 k-points, cell with vacuum) on 4 vCPUs, summing to 85 s.", "r²SCAN relaxation in a fixed cell, 4 runs (cell with vacuum): from 16 s (39 atoms, 12 k-points, 5 steps) to 37 s (78 atoms, 9 k-points, 5 steps) on 16 vCPUs (AMD EPYC), summing to 96 s.", "r²SCAN single point, 5 runs (cell with vacuum): from 10 s (52 atoms, 6 k-points) to 33 s (78 atoms, 12 k-points) on 16 vCPUs (AMD EPYC), summing to 2.0 min.", "r²SCAN single point, 3 runs: from 13 s (13 atoms, 100 k-points) to 20 s (39 atoms, 9 k-points, cell with vacuum) on 4 vCPUs (AMD EPYC), summing to 48 s.", "r²SCAN single point with band energies, 3 runs (cell with vacuum): from 48 s (65 atoms, 20 k-points, bands at 28 k-points) to 64 s (78 atoms, 12 k-points, bands at 29 k-points) on 16 vCPUs (AMD EPYC), summing to 2.8 min.", "r²SCAN single point with band energies, 2 runs (13 atoms, bands at 1 k-point): 7 s (48 k-points) and 7 s (50 k-points) on 4 vCPUs (AMD EPYC).", "HSE06 single point with band energies (13 atoms, 48 k-points, bands at 1 k-point): 11 s on 16 vCPUs (AMD EPYC).", "HSE06 single point, 3 runs (cell with vacuum): from 28 s (39 atoms, 9 k-points) to 74 s (52 atoms, 6 k-points) on 16 vCPUs (AMD EPYC), summing to 2.5 min.", "Together these used 6.2 vCPU-hours.", "These runs were for 3 cuts of its faces together."]}}